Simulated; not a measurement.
{"step": "CH3CH(CH3)OH* → CH3CH(CH2)OH* + H*", "covered_by": "Cl*, 6 in the cell, or 5.9 a nm²", "face": "Ru(0001)", "about": "Part of a network of reactions for the thermal atomic layer deposition of Ru on itself. The slab was cut from the crystal at rev-vdW-DF2's lattice (a = 2.711, c = 4.276 Å), and is 6.4 Å thick, with its lowest 50% of atoms held. In rev-vdW-DF2's tests of this slab with Cl, CO and an adatom, a finer k-mesh than the energies' moved an energy of adsorption by up to 0.01 eV (0.5%), a wider cell (where the site was the same) by 0.01 eV (0.6%), and more held layers by 0.07 eV (3.3%), where the percentages are of those energies' mean size.", "method": "Plane-wave PAW DFT in our DFT code. rev-vdW-DF2 made the structures and vibrations, from starts that learned potentials proposed, and r²SCAN+rVV10, optB88-vdW and RPBE are single points on those structures. optB88-vdW is close kin to rev-vdW-DF2, so their agreement shows little. RPBE has no dispersion, so it binds large fragments too weakly, to the slab and to each other. A star marks what is adsorbed. Energies are electronic, with no zero-point energy unless they say so. PET-MAD ran with D3 dispersion. The slab is Ru64, with its lowest 32 atoms held, in a cell of 1.02 nm² by 25 Å, with a dipole correction. Its k-mesh is 2×2 shifted for structures and 3×3 shifted for energies, which are extrapolated from a Gaussian smearing of 0.2 eV. Each energy had a search for lower electronic states. rev-vdW-DF2's also tested for a magnet, and the other methods have spin only where it found one. In a bond or a structure the slab's atoms are marked (s) and the layer's (l), and z is from the slab's highest atom under the layer alone. Atoms count as bonded within 1.22 times the sum of their covalent radii plus 0.1 Å, and hollows of different stacking aren't told apart. Wavenumbers are with the slab held still, so by the reduced mass the stretch of a bond to one of its atoms is too low, by up to about half where that atom is much the lighter. The layer is held still too, so the stretch of a heavy atom's bond to one of its light atoms can be several times too low. The layer's copies are spectators, and whatever the equation names is added to them. Every structure has that same count, which stay whole on the slab but are arranged anew, and its energy is taken against the layer alone, as its own search arranged it, which needn't be the lowest way. What is added can squeeze the spectators into the rest of a small cell, which can cost more than on a wide face at this coverage. Only a metal atom that is added, bare or in a complex, may bond to spectators, and not if one of its ligands is their like. Any other bond to one counts as another species, and so as another step. Whether such a layer would form, or last at a process's temperature, isn't tested here. Each reactant and product is at its lowest found, in a cell of its own with the whole layer.", "the_layer_alone_in_rev-vdW-DF2": {"copies_by_their_bonds": {"Cl to 3 Ru": 4, "Cl to 2 Ru": 2}}, "search": "The learned potential PET-MAD began 18 scans and 40 guesses with the bonds half made, tried tops in 64 further arrangements of the spectators, and refined the lowest. DFT tried 3 of its lowest paths, and a lower one may exist. Moves between sites, of the spectators too, are taken to be faster than the step.", "known_errors": ["Against 15 barriers of small molecules on Ru, Rh, Ir and NiAl, derived from measurements (three are those of functionals that match molecular beams, one of them RPBE), the mean absolute error was 0.41 eV (46% of the mean size) in rev-vdW-DF2, 0.50 (55%) in r²SCAN+rVV10, 0.35 (39%) in optB88-vdW and 0.16 (18%) in RPBE. On average rev-vdW-DF2 put the 7 from the gas 0.56 eV (77%) too low, the 5 splittings on the surface 0.29 eV (31%) too low and the 3 recombinations 0.28 eV (22%) too high. In rev-vdW-DF2, 29 differences between them of over 0.2 eV (0.87 on average) were 58% off, and 86% had the right sign. So rev-vdW-DF2 missed our pass mark (0.2 eV and 25%, with differences under 50% off and 85% right in sign). RPBE met it. Trends between faces are barely tested. No measured case had a halogen, a precursor or a large ligand, or was on Mo or a silicide.", "That check is of clean faces. Among spectators only two values were checked, water's binding among O on Ru and CO's barrier to burning among O on Rh (with 0.44 of a layer, against the measured 0.5), and the mean absolute error was 0.18 eV (20% of the mean size) in rev-vdW-DF2, 0.33 (37%) in r²SCAN+rVV10, 0.18 (21%) in optB88-vdW and 0.27 (30%) in RPBE. These are too few for a pass.", "A lower arrangement may exist. A fragment that is no step's reactant has seldom had such a start.", "Of 161 random states and tops on covered faces, a search twice as long from another seed found one lower by over 0.1 eV for 29 (18%), by 1.12 eV at most, and only a higher one for 25. It found one for 1 of the 2 that had none.", "In 14 random cases with no spin in the narrower cells, VASP's r²SCAN+rVV10 gave the saddles' heights over their two ends within 0.008 eV of this program's on average (1.0% of their mean size), and 0.04 eV at worst."], "outcome": "The top is a saddle that was converged on DFT's forces, with a negative curvature along its mode. DFT relaxations from its two sides gave the structures before and after it. Those could stop at 0.05 eV/Å, so either may be a shelf and no true minimum.", "top_above_the_reactants_eV": {"covered": {"rev-vdW-DF2": 0.74, "r²SCAN+rVV10": 0.75, "optB88-vdW": 0.86, "RPBE": 1.06, "range": "0.32 eV, 38% of their mean size (0.12 eV without RPBE)"}, "clean": {"rev-vdW-DF2": 0.6, "r²SCAN+rVV10": 0.57, "optB88-vdW": 0.71, "RPBE": 0.86}}, "top_above_the_free_molecule_eV": {"covered": {"rev-vdW-DF2": -0.24, "r²SCAN+rVV10": -0.43, "optB88-vdW": -0.29, "RPBE": 1.13, "range": "1.56 eV, 299% of their mean size (0.19 eV without RPBE)", "signs": "differ, but only by RPBE's"}, "clean": {"rev-vdW-DF2": -0.31, "r²SCAN+rVV10": -0.54, "optB88-vdW": -0.25, "RPBE": 0.84}}, "rise_of_the_top_from_the_clean_face_eV": {"rev-vdW-DF2": 0.08, "r²SCAN+rVV10": 0.1, "optB88-vdW": -0.04, "RPBE": 0.29, "range": "0.33 eV, 259% of their mean size (0.14 eV without RPBE)", "signs": "differ"}, "rates": {"about": "By transition-state theory, at kT/h over the highest in free energy of the top and the two sides, with no tunnelling, diffusion or count of equivalent paths. Where two fragments meet, a constant is per site, and is to be multiplied by both coverages. The adsorbate's atoms vibrate harmonically on a rigid slab, with imaginary modes and those under 50 cm⁻¹ raised to that, which understates the entropy of what is loosely bound. They leave out the layer's own vibrations and the entropy of its arrangements. The products apart have no energy here, so no rise to them is counted.", "°C": [200, 300, 400], "forward": {"rev-vdW-DF2_zero_point_change_to_the_top_eV": -0.17, "rev-vdW-DF2_prefactor_over_the_top_at_300_°C_per_s": "4.7e+11", "log10_rate_constant_per_s": {"rev-vdW-DF2": [5.6, 6.6, 7.4], "r²SCAN+rVV10": [5.4, 6.5, 7.3], "optB88-vdW": [4.3, 5.6, 6.5], "RPBE": [2.1, 3.8, 5.0], "range": [3.5, 2.8, 2.4], "range_without_RPBE": [1.3, 1.0, 0.9]}}, "from_the_gas": {"about": "Of an ideal gas that is trapped at every collision, and then either leaves or takes this step, on 15 sites a nm². It assumes a free way to where the path begins, which may be a ready hole in the layer, so the real chance may be orders of magnitude lower.", "collisions_per_site_and_s_at_10_Pa": [10000.0, 9500.0, 8700.0], "log10_chance_per_collision_if_the_way_in_is_free": {"rev-vdW-DF2": [-1.8, -2.3, -2.6], "r²SCAN+rVV10": [-0.2, -0.7, -1.2], "optB88-vdW": [-1.2, -1.8, -2.2], "RPBE": [-16.3, -14.3, -12.9], "range": [16.1, 13.6, 11.7], "range_without_RPBE": [1.6, 1.6, 1.4]}}}, "in_rev-vdW-DF2": {"apart": {"CH3CH(CH3)OH*": "O to 1 Ru", "H*": "H to 3 Ru"}, "along_the_path": {"before": {"eV_against_the_top_on_the_structures_mesh": -0.56, "parting_C7–H8_Å": 1.12, "bonded": "O to 1 Ru"}, "top": {"eV_against_the_top_on_the_structures_mesh": 0.0, "parting_C7–H8_Å": 1.58, "bonded": "C to 1 Ru; H to 1 Ru; O to 1 Ru"}, "after": {"eV_against_the_top_on_the_structures_mesh": -0.3, "parting_C7–H8_Å": 2.24, "bonded": "C to 1 Ru; H to 3 Ru; O to 1 Ru"}}, "at_the_top": {"bonds_to_the_slab_Å": {"C7–Ru(s)": [2.3], "H8–Ru(s)": [1.72], "O11–Ru(s)": [2.14]}, "own_bonds_Å": {"C1–C5": 1.52, "C5–C7": 1.52, "C5–O11": 1.46}, "bader_charge_e": -0.08, "bader_charges_e": {"C1": 0.02, "C5": 0.46, "C7": -0.18, "O11": -1.08}, "work_function_eV": {"the_layer_alone": 5.26, "with_it": 4.73}, "wavenumbers_cm-1": "923i 73 116 170 184 235 250 256 350 439 477 527 621 747 817 909 960 1019 1095 1114 1153 1268 1329 1337 1359 1385 1436 1440 1654 2945 2957 2962 3012 3018 3025 3078", "to_the_nearest_spectators_Å": ["H12–Cl(l) 2.01", "H10–Cl(l) 2.55", "H6–Cl(l) 2.68"], "structure_Å": "C1 0.00 0.00 4.35; H2 0.07 -0.88 5.01; H3 -0.70 0.72 4.80; H4 1.00 0.46 4.29; C5 -0.49 -0.43 2.97; H6 -1.50 -0.85 3.05; C7 0.44 -1.43 2.32; H8 -0.48 -2.07 1.21; H9 0.35 -2.41 2.84; H10 1.49 -1.12 2.40; O11 -0.65 0.77 2.15; H12 -0.12 1.55 2.48; Ru(s) 0.63 -1.48 0.04; Ru(s) -0.72 0.84 0.01; Cl(l) 0.64 3.40 2.38; Cl(l) 3.40 0.54 2.02; Cl(l) -3.53 -2.20 1.94"}}, "doubts": ["The barrier to getting through the layer from the gas has no estimate here, and may be what limits this step."], "run_times": ["a search for a fragment's layers with the learned potential PET-MAD (77 atoms): 969 s on 16 vCPUs (AMD EPYC).", "anneals by molecular dynamics, and relaxations with a learned potential, and not DFT (70 atoms): 92 s on one shared H100.", "relaxations with a learned potential, and not DFT (70 atoms): 1 s on one shared H100.", "rev-vdW-DF2 relaxation of a slab in our DFT code, 4 runs (70 atoms): 33 to 39 s each on 16 vCPUs (AMD EPYC).", "rev-vdW-DF2 single point on a slab in our DFT code, with a search for lower electronic states, 4 runs (70 to 82 atoms): 27 to 292 s each on 16 vCPUs (AMD EPYC, Intel Xeon).", "a search for a fragment's poses with the learned potential PET-MAD (76 atoms): 499 s on 16 vCPUs (AMD EPYC).", "a search for a step's saddles with the learned potential PET-MAD, 2 runs (76 to 82 atoms): 491 to 1,173 s each on 16 vCPUs (AMD EPYC).", "a search for a fragment's poses among spectators with the learned potential PET-MAD (82 atoms): 401 s on 16 vCPUs (AMD EPYC).", "rev-vdW-DF2 search for a saddle and its ends in our DFT code, with the learned potential PET-MAD choosing the steps (82 atoms): 830 s on 16 vCPUs (AMD EPYC).", "r²SCAN+rVV10 single point on a slab in our DFT code, with a search for lower electronic states, 2 runs (70 to 82 atoms): 141 to 387 s each on 16 vCPUs (AMD EPYC, Intel Xeon).", "optB88-vdW single point on a slab in our DFT code, with a search for lower electronic states, 2 runs (70 to 82 atoms): 41 to 133 s each on 16 vCPUs (AMD EPYC, Intel Xeon).", "RPBE single point on a slab in our DFT code, with a search for lower electronic states, 2 runs (70 to 82 atoms): 38 to 50 s each on 16 vCPUs (AMD EPYC).", "rev-vdW-DF2 force constants of an adsorbate by finite differences in our DFT code, 2 runs (82 atoms): 731 to 1,313 s each on 16 vCPUs (AMD EPYC, Intel Xeon)."]}